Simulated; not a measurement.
{"material": "amorphous Ge₃₃Se₆₇", "family": "infrared chalcogenide glasses", "design": {"base": "Se", "second": "Ge", "second_percent": 33, "third": null, "third_percent": 0, "fourth": null, "fourth_percent": 0}, "nominal_atomic_percent": {"Ge": 33.0, "Se": 67.0}, "method": "One cell of this glass, which learned potentials quenched from the melt and DFT then relaxed. One cell's values scatter about the glass's. The melts were cooled under a load, which was chosen to bring six trial glasses near their measured densities. So fast a quench leaves more disorder than a real glass has, and the composition may really crystallise or unmix. VASP then calculated the cells in r²SCAN+rVV10 at one k-point, without spin. A cell counts as relaxed if no force is over 0.15 eV/Å. A learned potential proposes how the ions follow a strain or a field, and directions in which it slides are pinned. That can leave one cell's modulus a fifth too high. The moduli are Voigt's averages, an upper bound. Neighbours are counted within 0.4 Å of the sum of their covalent radii but not across four-membered rings, and their means are over the atoms. The mean bond length averages each kind of bond's median. The formation energy is from the elements' crystals and molecules, whose runs had their own cutoff and k-meshes, with no correction. The electrons' responses are plain r²SCAN's. The spectrum is of independent electrons on a finer mesh, with the empty bands raised by HSE06's shift. Tauc's line is fitted where α is 100,000 to 400,000 per cm. The index is at 1550 nm, from that spectrum alone. The index leaves out the defects' absorption, below the Tauc gap or under 0.25 eV in r²SCAN. A nearly gapless cell's index can be a fifth from the others'.", "check_against_measurements": {"summary": "Against measurements on chalcogenide films and glasses, this method's mean error, and its root-mean-square error in a change, were: density 3% low and 4% (32 cases, and 1 with no value); Young's modulus 14% low and 20% (32 cases); index 7% high and 11% (18 cases); dielectric constant κ 4% high and 24% (8 cases, and 2 with no value); Tauc gap 22% low and 29% (27 cases). Over amorphous materials of all sorts, they were 1% high and 2% for 50 bond lengths, and 1% high and 13% for 53 coordination numbers. Between like materials the Tauc gap did no better than predicting no change. There were too few cases to judge dielectric constant κ. No formation energy or thermal conductivity was compared.", "properties": {"density": {"bar": "met", "least_change_taken_as_resolved": "10%"}, "Young's modulus": {"bar": "missed, with an error in a change of 20%, against a bar of 13% and 44% for predicting no change", "least_change_taken_as_resolved": "22%"}, "refractive index": {"bar": "missed, with an error in a change of 11%, against a bar of 3.5% and 22% for predicting no change", "least_change_taken_as_resolved": "13%"}, "mean bond length": {"bar": "missed, with an error in a change of 2.7% among films, against a bar of 2% and 22% for predicting no change", "least_change_taken_as_resolved": "4%"}, "mean coordination number": {"bar": "missed, with an error in a change of 13% (15% among films), against a bar of 10% and 69% for predicting no change", "least_change_taken_as_resolved": "17%"}}, "failed": {"Tauc gap, between like materials": "an error in a change of 29%, against a bar of 9% and 24% for predicting no change"}}, "atoms_in_the_cell": {"Ge": 33, "Se": 67}, "density_g_per_cm3": 4.218, "youngs_modulus_gpa": 16.976, "mean_coordination": 2.64, "mean_bond_length_angstrom": 2.383, "formation_energy_ev_per_atom": -0.18, "static_dielectric_constant": 9.939, "refractive_index": 2.593, "tauc_gap_ev": 1.303, "bulk_modulus_gpa": 12.935, "shear_modulus_gpa": 6.625, "electronic_dielectric_constant": 6.587, "hse06_gap_between_levels_at_gamma_ev": 1.17, "failures": [], "structure_from_the_learned_potential": {"cubic_cell_side_angstrom": 14.49, "positions_angstrom": {"Ge": [[9.449, 3.067, 5.291], [8.672, 13.048, 5.454], [2.109, 9.599, 11.2], [12.976, 6.754, 11.343], [10.413, 9.339, 11.635], [0.324, 5.181, 8.695], [11.857, 5.851, 6.026], [5.691, 13.153, 13.459], [12.363, 0.62, 4.879], [3.991, 0.979, 11.337], [2.913, 10.989, 8.493], [10.465, 5.952, 12.949], [11.416, 14.382, 8.682], [12.813, 0.421, 1.516], [9.693, 11.139, 8.263], [13.158, 8.136, 3.598], [12.418, 2.924, 10.473], [10.499, 9.304, 5.915], [1.099, 1.439, 3.169], [5.934, 2.193, 13.942], [5.712, 3.951, 10.798], [6.777, 3.846, 3.097], [11.958, 14.338, 12.244], [7.196, 5.588, 13.501], [1.461, 9.282, 2.889], [4.757, 7.403, 12.414], [0.664, 12.599, 4.363], [3.528, 3.767, 4.68], [5.075, 9.419, 3.484], [7.542, 11.035, 1.375], [6.236, 1.455, 5.709], [10.356, 12.384, 14.158], [2.369, 12.565, 12.085]], "Se": [[9.244, 13.515, 8.004], [7.151, 8.281, 3.764], [13.351, 6.756, 7.642], [13.532, 2.459, 3.929], [12.965, 1.983, 12.591], [9.346, 12.587, 1.817], [9.893, 7.094, 6.483], [7.023, 11.195, 13.519], [6.089, 7.701, 14.308], [2.677, 3.093, 2.572], [0.68, 6.105, 10.871], [13.133, 0.065, 7.061], [5.362, 5.241, 4.373], [0.499, 11.129, 12.08], [4.023, 2.099, 6.289], [0.531, 8.629, 4.989], [5.544, 6.884, 8.827], [3.464, 8.2, 2.199], [12.703, 13.176, 10.282], [7.761, 2.809, 6.914], [8.329, 10.245, 6.492], [10.573, 10.008, 13.918], [10.027, 0.902, 4.355], [7.109, 5.238, 9.388], [6.786, 0.213, 0.414], [1.812, 11.596, 2.571], [5.796, 8.468, 10.509], [8.329, 8.824, 1.795], [1.899, 0.039, 4.913], [11.297, 5.072, 10.585], [9.368, 4.99, 0.202], [4.038, 5.191, 11.927], [5.776, 13.885, 11.208], [6.364, 13.636, 6.138], [6.559, 1.523, 3.379], [10.46, 1.829, 9.669], [12.478, 8.922, 10.518], [0.656, 11.28, 6.378], [12.586, 6.627, 13.668], [1.49, 12.821, 8.062], [1.773, 8.93, 8.949], [5.865, 4.188, 0.839], [0.712, 0.453, 1.077], [8.995, 10.875, 10.503], [12.733, 13.006, 14.136], [3.462, 12.628, 14.172], [3.923, 11.193, 10.771], [9.634, 14.046, 12.602], [4.344, 2.437, 9.551], [7.296, 2.675, 12.062], [3.649, 1.944, 13.458], [1.735, 5.055, 5.499], [9.026, 4.561, 3.481], [11.331, 9.656, 3.735], [2.635, 8.31, 13.065], [9.063, 7.381, 11.681], [12.573, 5.853, 3.765], [4.03, 9.052, 5.609], [4.857, 10.656, 7.151], [2.476, 5.3, 7.743], [11.326, 3.642, 6.635], [11.826, 10.558, 7.465], [14.158, 8.545, 1.492], [1.844, 0.048, 10.934], [5.687, 11.624, 2.753], [12.825, 13.142, 3.544], [14.199, 2.89, 8.904]]}}, "structure_relaxed_by_dft": {"cubic_cell_side_angstrom": 14.465, "positions_angstrom": {"Ge": [[9.346, 2.953, 5.286], [8.371, 12.783, 5.517], [2.17, 9.78, 11.454], [12.853, 6.414, 11.384], [10.324, 8.983, 11.686], [0.299, 5.175, 8.556], [11.783, 5.781, 5.908], [5.88, 13.484, 13.705], [12.279, 0.581, 4.835], [4.097, 1.017, 11.388], [3.276, 11.425, 8.7], [10.307, 5.127, 13.225], [11.483, 14.176, 8.569], [12.649, 0.468, 1.404], [9.669, 10.929, 8.333], [13.13, 8.062, 3.47], [12.474, 2.882, 10.153], [10.453, 9.21, 5.853], [1.004, 1.427, 3.037], [6.1, 2.507, 13.883], [5.739, 4.081, 10.681], [6.726, 3.638, 3.083], [11.998, 14.238, 12.068], [7.366, 6.064, 13.637], [1.412, 9.311, 2.661], [4.588, 7.449, 12.379], [0.532, 12.55, 4.242], [3.496, 3.63, 4.699], [5.009, 9.44, 3.39], [7.589, 11.212, 1.567], [6.14, 1.308, 5.827], [10.237, 12.321, 14.02], [2.685, 12.588, 12.639]], "Se": [[9.265, 13.303, 8.025], [7.059, 8.249, 3.633], [13.393, 6.753, 7.353], [13.4, 2.428, 3.812], [13.008, 1.926, 12.304], [9.456, 12.742, 1.785], [9.794, 7.001, 6.359], [7.133, 11.48, 13.686], [5.978, 8.016, 14.189], [2.627, 3.084, 2.549], [0.639, 6.04, 10.724], [13.181, 14.407, 6.943], [5.403, 5.027, 4.479], [0.717, 11.276, 12.672], [3.909, 1.979, 6.342], [0.597, 8.529, 4.778], [5.291, 7.118, 8.767], [3.481, 8.49, 1.794], [12.806, 13.001, 10.166], [7.747, 2.609, 7.009], [8.264, 10.136, 6.484], [10.418, 9.934, 13.923], [9.941, 0.745, 4.44], [6.841, 5.384, 9.032], [7.19, 0.65, 0.396], [1.617, 11.652, 2.358], [5.724, 8.53, 10.562], [8.299, 8.949, 1.75], [1.761, 0.029, 4.795], [11.382, 4.974, 10.128], [9.199, 6.09, 0.8], [4.03, 5.213, 11.842], [5.927, 13.972, 11.391], [6.151, 13.476, 6.406], [6.467, 1.299, 3.483], [10.527, 1.665, 9.484], [12.482, 8.692, 10.738], [0.667, 11.271, 6.253], [12.56, 6.115, 13.662], [1.531, 12.915, 7.705], [1.804, 9.424, 9.18], [5.826, 4.315, 0.969], [0.577, 0.562, 0.896], [8.946, 10.601, 10.526], [12.626, 12.965, 14.049], [3.727, 13.215, 0.23], [4.185, 11.031, 11.685], [9.653, 13.917, 12.338], [4.453, 2.415, 9.539], [7.432, 2.992, 11.973], [3.827, 2.138, 13.44], [1.72, 4.996, 5.409], [8.995, 4.322, 3.342], [11.317, 9.63, 3.708], [2.313, 7.972, 12.96], [9.122, 6.971, 11.719], [12.4, 5.814, 3.614], [3.913, 8.941, 5.416], [4.793, 10.425, 7.044], [2.447, 5.518, 7.595], [11.264, 3.574, 6.563], [11.787, 10.331, 7.515], [14.044, 8.5, 1.333], [2.047, 14.351, 11.155], [5.797, 11.729, 3.037], [12.707, 13.13, 3.415], [14.271, 2.844, 8.575]]}}, "run_times": ["melt and quench on a learned NEP in LAMMPS, and an anneal on PET-MAD-S 1.6, 6 runs (100 atoms): 841 to 911 s each on 4 vCPUs (AMD EPYC).", "r²SCAN+rVV10 relaxation in VASP, 6 runs (100 atoms): 719 to 3,227 s each on 16 vCPUs (AMD EPYC, Intel Xeon).", "r²SCAN response to a field in VASP, 4 runs (100 atoms): 1,392 to 2,460 s each on 16 vCPUs (AMD EPYC).", "r²SCAN+rVV10 force constants in VASP, 4 runs (100 atoms): 354 to 859 s each on 16 vCPUs (AMD EPYC, Intel Xeon).", "r²SCAN+rVV10 elastic constants in VASP, 6 runs (100 atoms): 725 to 1,510 s each on 16 vCPUs (AMD EPYC, Intel Xeon).", "HSE06 levels in VASP, 4 runs (100 atoms): 120 to 255 s each on 16 vCPUs (AMD EPYC).", "r²SCAN optical spectrum in VASP, 4 runs (100 atoms): 504 to 810 s each on 16 vCPUs (AMD EPYC, Intel Xeon)."]}